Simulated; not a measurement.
{"formula": "CaAuInGa", "space_group": "C2/m", "property": "Mössbauer parameters", "of": {"nucleus": "197Au"}, "method": {"name": "r²SCAN", "program": "dft", "known_error": "Those of linear gold(I) were 11 to 38% too small, and those of square-planar gold(III) up to 1.9 mm/s off, most of all where the measured one is near zero."}, "notes": ["Spin–orbit coupling is left out, which can move the gradients at and beside Au and In. In our tests it moved some heavy elements' by next to nothing, and Bi's in Bi₂Se₃ by over half.", "Where the asymmetry is near 1, the signs and Vzz's axis say little.", "The line was fitted to shifts from −1.47 to +2.45 mm/s, so one outside that range may be further off."], "values": {"sites": {"Au": {"isomer_shift_mm_per_s": null, "quadrupole_splitting_mm_per_s": -1.01, "Vzz_1e21_V_per_m2": -8.33, "asymmetry": 0.94, "Vzz_axis": "along b"}}}, "structure": {"cell": {"a": 10.551, "b": 4.522, "c": 7.245, "beta": 92.28}, "sites": [["Ca", "4i", 0.0825, 0, 0.2734], ["Au", "4i", 0.2064, 0, 0.718], ["In", "4i", 0.3624, 0, 0.0521], ["Ga", "4i", 0.3763, 0, 0.4454]], "relaxed_in": "r²SCAN", "starting_structure": "a calculated one from the Open Quantum Materials Database"}, "ground_state": {"method": "r²SCAN", "program": "dft", "energy_above_hull_meV_per_atom": 1, "magnetic_order": "none"}, "notes_on_the_results": {"notes": ["The parameters are for atoms at rest. Velocities are for the γ ray of 77.3 keV. The splitting has the sign of eQVzz, for the ground level's tabulated quadrupole moment Q of +547 mb (Stone, IAEA, INDC(NDS)-0833, 2021).", "At Au the isomer shift comes out as +3.67 mm/s.", "By Löwdin's projections in the DFT code, Au's d orbitals hold 9.57 electrons, and dxy + dx²−y² − (dxz + dyz)/2 − dz² is +0.01, with z along the axis of Vzz. These counts move charge from anions to cations, so they compare only between sites with like neighbours, and to about 0.03 electron. A positive imbalance makes Vzz more positive, but uneven p orbitals, which aren't counted, often outweigh it.", "The isomer shift is against a source in Pt, from the density at the nucleus by a straight line that is fitted to the measured shifts of 12 sites. It misses those by nearly a fifth of their range, so the shift isn't given as a value."]}, "run_times": {"this_property": ["r²SCAN single point with electric field gradients (8 atoms, 2,304 k-points): 43 s on 16 vCPUs (Intel Xeon).", "r²SCAN single point with electric field gradients on a coarser k-mesh as a check (8 atoms, 1,080 k-points): 2.1 min on 4 vCPUs (Intel Xeon).", "r²SCAN single point (8 atoms, 576 k-points): 14 s on 16 vCPUs (AMD EPYC).", "Together these used 23 vCPU-minutes."]}}